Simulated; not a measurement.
{"formula": "In2Nb3S6", "space_group": "R32", "property": "plasma frequency and Fermi velocity", "method": {"name": "r²SCAN+rVV10", "program": "The DFT code and BoltzTraP2 26.3.1", "known_error": "In our tests on 28 metals, its plasma frequencies missed the measured ones by 13% in the median and were mostly too high, most of all in the magnets Fe and FeSn, at 1.7 and 2.6 times the measured."}, "notes": ["BoltzTraP2 interpolated the bands from 1887 irreducible k-points. The sums over the Fermi surface are at 300 K, without spin–orbit coupling. The plasma frequency is Drude's, unscreened. All electrons are taken to have one mean free path λ, which isn't calculated. Correlations that make electrons heavier are left out."], "structure": {"cell": {"a": 5.806, "c": 24.327}, "sites": [["In", "6c", 0, 0, 0.1498], ["Nb", "3a", 0, 0, 0], ["Nb", "6c", 0, 0, 0.3331], ["S", "18f", 0.0009, 0.3356, 0.0639]], "relaxed_in": "r²SCAN+rVV10", "starting_structure": "a calculated one, made by putting other elements into a structure from the Materials Project or the Crystallography Open Database and relaxing it with the learned potential PET-OMat"}, "values": {"plasma_frequency_eV": 2.12, "rms_fermi_velocity_1e5_m_per_s": 3.73, "resistivity_times_mean_free_path_1e-16_ohm_m2": 42.0, "lowest_plasma_frequency_eV": 0.59, "highest_plasma_frequency_eV": 2.57, "resistivity_times_mean_free_path_along_best_axis_1e-16_ohm_m2": 28.8, "resistivity_times_mean_free_path_along_worst_axis_1e-16_ohm_m2": 480}, "ground_state": {"method": "r²SCAN+rVV10", "program": "dft", "energy_above_hull_meV_per_atom": 18, "magnetic_order": "none"}, "notes_on_the_results": {"notes": ["The plasma frequency is 2.57 eV in the ab plane and 0.59 along c, with a root mean square of 2.12. On their own k-mesh, these sums have 0.27 states per eV and atom at the Fermi level.", "The resistivity times λ is 28.8 × 10⁻¹⁶ Ω m² in the ab plane and 480 along c, with a harmonic mean of 42.0."]}, "run_times": {"this_property": ["r²SCAN+rVV10 single point with band energies, 8 runs (11 atoms, 196 k-points): from 8 s (bands at 40 k-points) to 52 s (bands at 944 k-points) on 16 vCPUs (AMD EPYC), summing to 3.9 min.", "BoltzTraP2, band interpolation and Boltzmann transport, 4 runs (11 atoms, 4 bands): from 2 s (40 irreducible k-points) to 18 s (1,887 irreducible k-points) on 4 vCPUs (AMD EPYC), summing to 28 s.", "Together these used 65 vCPU-minutes."]}}